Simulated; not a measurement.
{"formula": "ZnMnSe2", "space_group": "P3m1", "property": "electronic permittivity and Born charges", "method": {"name": "HSE06 perturbation theory, with the ions held, on the structure from r²SCAN, in its magnetic order and averaged over that order's domains", "program": "dft", "known_error": "In our tests of HSE06 on 15 magnetic insulators, beside four in which it gave no value or didn't finish, the electronic permittivity was typically 6% from the measured one, and no crystal's mean error was much over 10%, except in two compounds of Eu, whose values were 20 and 51% too high."}, "notes": ["The indices and the reflectance, at normal incidence, hold well below the gap and above the vibrations, and the polarisability is by Clausius and Mossotti's relation. A single permittivity is a mean over directions, and the single index and the reflectance follow from the mean electronic permittivity. The principal indices are listed lowest first, and the birefringence is their spread.", "Tensors have x along a and y in the plane of a and b, and a Born tensor is that of the atom at its site's listed position, with a row for each direction of the field. An element's sites are numbered in the structure's order.", "The structure's stability wasn't tested in HSE06.", "The remaining notes are on the crystal's structure and ground state.", "r²SCAN can choose the wrong magnetic order, or give one to a crystal that really has none."], "caution": "Some of these results are doubtful; see the notes after them.", "values": {"electronic_permittivity": 5.7, "refractive_index": 2.39, "principal_refractive_indices": [2.384, 2.384, 2.393], "birefringence": 0.009, "reflectance_below_the_gap": 0.168, "electronic_polarisability_Å3_per_formula_unit": 13.9, "electronic_permittivity_tensor": [[5.68, 0, 0], [0, 5.68, 0], [0, 0, 5.73]], "born_charges_e": [{"site": "Zn", "mean": 2.08}, {"site": "Mn", "mean": 1.87, "tensor": [[1.81, 0, 0], [0, 1.81, 0], [0, 0, 1.99]]}, {"site": "Se1", "mean": -1.92, "tensor": [[-1.85, 0, 0], [0, -1.85, 0], [0, 0, -2.05]]}, {"site": "Se2", "mean": -2.03, "tensor": [[-2.04, 0, 0], [0, -2.04, 0], [0, 0, -2.02]]}]}, "structure": {"cell": {"a": 4.05, "c": 6.728}, "sites": [["Zn", "1a", 0, 0, 0], ["Mn", "1b", "1/3", "2/3", 0.4983], ["Se", "1a", 0, 0, 0.6341], ["Se", "1b", "1/3", "2/3", 0.1205]], "relaxed_in": "r²SCAN", "starting_structure": "a calculated one from the Alexandria database"}, "ground_state": {"method": "r²SCAN", "program": "dft", "energy_above_hull_meV_per_atom": 15, "magnetic_order": "antiferromagnetic"}, "notes_on_the_results": {"notes": ["Those differ slightly, which adds to the error of any difference between the runs, and can by itself fail a check.", "The field's first k-mesh was too coarse, so HSE06's response is from a finer one.", "The remaining notes are on the crystal's structure and ground state.", "A non-collinear magnetic order, of which none was calculated, is likely to be lower.", "In its magnetic order, a distortion shifts atoms by up to 0.02 Å, which is averaged out in the structure that is given.", "Without a U, the gap in r²SCAN of a compound with moments on an open d shell can be several times too narrow."]}, "run_times": {"this_property": ["HSE06 single point (16 atoms, 16 k-points, spin-polarised): 50 s on 16 vCPUs (AMD EPYC).", "HSE06 DFPT permittivity and Born charges with their ground state (16 atoms, 16 k-points, spin-polarised): 42 min on 32 vCPUs (AMD EPYC).", "PBEsol+U single point (16 atoms, 36 k-points, spin-polarised): 22 s on 4 vCPUs (AMD EPYC).", "PBEsol+U single point (16 atoms, 96 k-points, spin-polarised): 18 s on 16 vCPUs (AMD EPYC).", "PBEsol+U single point with band energies, 3 runs (16 atoms, 96 k-points, spin-polarised): from 15 s (bands at 7 k-points) to 46 s (bands at 96 k-points) on 16 vCPUs (AMD EPYC), summing to 85 s.", "PBEsol+U DFPT permittivity and Born charges with their ground state (16 atoms, 16 k-points, spin-polarised): 2.8 min on 16 vCPUs (AMD EPYC).", "PBEsol+U DFPT permittivity and Born charges with their ground state (16 atoms, 72 k-points, further k-points of its own for the field's response, spin-polarised): 2.6 min on 16 vCPUs (AMD EPYC).", "HSE06 DFPT permittivity and Born charges with their ground state (16 atoms, 54 k-points, further k-points of its own for the field's response, spin-polarised): 32 min on 32 vCPUs (AMD EPYC).", "Together these used 41 vCPU-hours."]}}